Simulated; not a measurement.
{"material": "amorphous SiO₂/largely crystalline HfO₂ with an oxide layer of 50% Ga and 50% Tc", "family": "dipole layers between amorphous silica and largely crystalline hafnia", "design": {"dopant": "Ga", "codopant": "Tc", "share": 50}, "added_cations_1e14_per_cm2": {"Ga": 3.63, "Tc": 3.63}, "method": "Learned potentials made this structure. NEP89 quenched the two films, and PET-MAD relaxed them, and then, with every mass set to 25 u, melted the middle of the stack at 5000 K, held it at 3200 K for 4.5 ps, cooled it to 1400 K in 9 ps and then to 100 K, and relaxed it. r²SCAN at 500 eV (PAW, Γ point, dipole correction) then relaxed it for up to 12 steps, towards 0.12 eV/Å. Atoms tagged 0 stayed where the potentials put them, and those tagged 2 moved as one body. The undoped stacks' and crystalline oxides' values were calculated beforehand in the DFT code, with the same PAW files. A threshold shift is the vacuum step of a blank, which is the same stack with a layer of HfO₂, less this stack's. In trials with Tc alone, no chain of bonds joined the silica to the hafnia in 8 of 11 cells. The shift of such a cell is that of two separate faces with the oxide between them, and not of a bonded gate stack.", "check_against_measurements": "This method missed its check: for six elements, differences between mean shifts were 0.32 V off, where 0.25 was allowed and predicting no change gives 0.44. That supports a large change's direction, and not its size. The other quantities are unchecked. No measured shift was compared for Ga. No measured shift was compared for Tc.", "limits": "There is no silicon channel, gate metal or fixed charge, and the layer was put at the interface by hand. The potentials have no explicit long-range electrostatics. PET-MAD's energies favour large dipoles more than r²SCAN's do, so it probably exaggerates differences between layers. The slab's free faces can set its gap. The melt's height is fixed by an assumed volume for each oxide, which the added thickness mostly repeats.", "note": "This is one small glass. Its step scatters from glass to glass by 0.6 to 1.2 V, depending on the layer, so only the mean of many is a prediction. A state's shares are as the DFT code divides it among the atoms, and another division would give other shares.", "zero_of_the_shifts": "The blank only adds HfO₂ to HfO₂, which should shift nothing, yet its vacuum step lies 0.26 ± 0.05 V from that of the stack with no layer, for an unknown cause. So the zero of these shifts is unsure by about that much, and those from the blank were mostly more negative than the measured ones. This layer's mean shift is negative from the blank and positive from the stack with no layer, so the calculation doesn't show which way it moves a threshold.", "threshold_shift_of_all_cells_V": {"mean": -0.066, "standard_error": 0.079, "cells": 108, "mean_from_the_stack_with_no_layer": 0.228}, "r2SCAN": {"vacuum_step_hafnia_less_silica_eV": -1.162, "slab_gap_eV": 1.082, "highest_filled_state_shares": {"O": 0.96, "Si": 0.0, "Hf": 0.04, "Tc": 0.0, "Ga": 0.0}, "lowest_empty_state_shares": {"O": 0.49, "Si": 0.0, "Hf": 0.01, "Tc": 0.48, "Ga": 0.01}, "threshold_shift_V": -0.3, "largest_force_left_eV_per_angstrom": 0.095, "dopants": {"Ga": {"effective_coordination_number": 3.9, "oxygen_bond_angstrom": 1.846, "share_of_its_oxygens_on_Si": 0.0, "share_of_its_oxygens_on_Hf": 0.88}, "Tc": {"effective_coordination_number": 3.91, "oxygen_bond_angstrom": 1.719, "share_of_its_oxygens_on_Si": 0.0, "share_of_its_oxygens_on_Hf": 0.47}}, "Si_O_Si_bridges": 47, "oxygens_on_one_Si": 2, "O_O_bonds": 0}, "structure_from_the_learned_potentials": {"cell_angstrom": [10.5, 10.5, 31.0], "elements": "O Si O O O O O O O O O O O Si Si Si O O Si Si O O O O Si Si O Si Si O Si O Si O O O O Si O Si Si O O O Si O O O O O Si O O O O O O O Si O Si O Si O O Si Si Si Si O O O Hf O O Hf Hf O O O O O O O O O O O O Hf O O O Hf O Hf O O O O O O Hf O Hf O O Hf Hf Hf O O Hf O O O Hf Hf O O O O Hf O Hf Hf O Hf O Hf O Hf O O Hf Hf O O O Hf O O O Hf O O Tc O Tc O O O Tc Ga O Ga O O O Tc O O O Ga O O O O O O Ga O", "tags": "0110011100010000110011011111000110010011100000101001011000011110001100111112112222211121222111121121222111221121222211221121212211222112221112121111111111111111111111111111", "positions_angstrom": [[9.02, 7.674, 6.318], [8.252, 7.601, 12.329], [3.441, 8.33, 10.762], [6.569, 7.898, 8.927], [5.704, 0.952, 7.969], [4.839, 9.499, 12.467], [7.152, 6.375, 12.647], [2.713, 1.65, 9.995], [7.184, 9.766, 6.38], [5.627, 4.313, 5.751], [6.888, 3.154, 7.636], [9.971, 3.771, 13.016], [9.786, 10.264, 6.277], [10.114, 6.482, 6.656], [3.222, 9.884, 6.598], [6.782, 3.162, 6.008], [9.84, 7.36, 12.865], [6.256, 6.908, 18.153], [4.653, 4.762, 7.017], [9.652, 3.538, 6.292], [5.618, 5.945, 10.607], [1.745, 5.835, 12.77], [3.261, 10.345, 8.15], [5.941, 2.558, 10.027], [5.881, 5.392, 12.121], [2.066, 7.99, 9.915], [1.552, 9.544, 9.911], [0.963, 7.222, 12.389], [9.175, 4.836, 8.914], [6.327, 1.685, 5.517], [5.993, 0.391, 6.445], [6.882, 9.89, 10.467], [3.219, 9.335, 12.083], [0.166, 2.249, 6.15], [3.303, 5.57, 6.593], [8.407, 2.408, 11.251], [5.41, 5.811, 7.983], [2.508, 6.942, 7.01], [2.641, 0.412, 12.145], [6.793, 2.467, 11.428], [7.73, 8.782, 9.626], [2.224, 7.022, 8.602], [3.272, 8.268, 6.517], [9.987, 6.098, 8.248], [8.67, 9.215, 6.808], [1.891, 0.118, 5.976], [8.468, 7.826, 10.721], [4.352, 3.371, 7.854], [6.395, 1.106, 12.252], [10.084, 5.055, 5.845], [0.534, 0.724, 6.68], [9.834, 4.346, 10.337], [1.067, 7.062, 6.298], [0.568, 2.11, 11.365], [6.425, 3.853, 12.203], [8.748, 9.251, 8.43], [8.274, 3.358, 5.436], [9.363, 3.619, 7.875], [5.638, 2.512, 8.442], [2.814, 3.291, 12.079], [6.37, 9.978, 12.031], [4.39, 5.299, 12.895], [9.825, 3.183, 11.498], [4.597, 10.316, 5.877], [0.81, 0.624, 8.309], [6.348, 6.304, 9.183], [2.18, 1.893, 11.529], [2.85, 4.638, 13.069], [2.168, 0.381, 9.199], [7.698, 5.417, 9.178], [7.465, 8.994, 12.823], [0.939, 7.22, 10.774], [1.326, 1.494, 18.472], [7.786, 0.616, 20.811], [6.303, 6.518, 20.758], [2.077, 0.773, 25.131], [4.965, 2.199, 18.717], [7.008, 1.593, 18.28], [3.826, 7.172, 25.563], [3.826, 9.979, 25.504], [7.325, 9.981, 25.511], [7.328, 1.922, 25.562], [3.826, 4.729, 25.509], [1.274, 0.839, 20.441], [9.248, 6.219, 20.868], [3.521, 0.721, 21.752], [9.066, 4.776, 23.555], [4.542, 10.305, 16.238], [9.075, 7.497, 23.748], [9.075, 0.775, 25.134], [5.575, 10.024, 23.55], [5.505, 1.522, 20.515], [1.115, 2.01, 16.452], [4.811, 7.642, 19.66], [3.84, 3.592, 21.917], [2.076, 6.024, 25.136], [10.141, 9.721, 15.421], [0.526, 8.547, 21.824], [9.065, 10.024, 23.55], [6.76, 1.096, 15.104], [7.324, 4.732, 25.517], [5.575, 4.776, 23.554], [5.577, 0.774, 25.135], [0.484, 1.468, 14.164], [5.688, 10.228, 21.457], [2.733, 3.045, 19.476], [3.826, 1.92, 25.561], [0.327, 3.36, 24.036], [0.297, 3.43, 14.779], [2.172, 9.698, 21.317], [2.074, 4.771, 23.553], [8.332, 3.549, 19.595], [3.828, 8.609, 24.033], [2.077, 2.245, 23.744], [5.576, 7.497, 23.75], [2.074, 10.02, 23.548], [5.448, 4.764, 21.333], [9.984, 4.341, 20.509], [0.324, 9.979, 25.501], [0.327, 7.172, 25.561], [6.071, 9.347, 19.625], [0.504, 3.245, 21.794], [0.327, 8.609, 24.032], [1.875, 8.657, 19.665], [7.326, 3.365, 24.038], [2.378, 2.317, 21.459], [7.328, 7.173, 25.564], [3.827, 3.36, 24.035], [2.133, 7.463, 15.71], [7.972, 10.204, 19.026], [0.328, 1.92, 25.56], [9.075, 6.026, 25.139], [5.579, 2.247, 23.75], [7.148, 8.775, 21.97], [0.246, 7.594, 20.067], [5.577, 6.025, 25.139], [9.076, 2.248, 23.747], [0.325, 4.73, 25.507], [3.403, 0.833, 18.538], [8.864, 2.589, 17.845], [4.106, 8.743, 21.415], [2.076, 7.494, 23.746], [0.361, 7.198, 17.839], [7.326, 8.614, 24.036], [0.144, 3.228, 18.795], [1.491, 10.226, 17.293], [1.337, 6.362, 16.682], [0.267, 5.437, 15.706], [0.929, 0.292, 15.44], [3.883, 5.903, 20.223], [4.906, 2.596, 16.657], [9.212, 3.231, 16.064], [6.945, 7.654, 16.724], [2.613, 4.913, 19.402], [3.894, 8.154, 18.026], [7.229, 2.359, 20.566], [8.919, 8.507, 19.678], [2.308, 10.081, 14.823], [7.063, 3.599, 21.883], [5.139, 1.284, 15.483], [1.992, 8.466, 12.84], [9.629, 0.801, 18.325], [2.257, 4.048, 14.47], [7.871, 7.454, 20.96], [2.465, 5.308, 17.551], [8.259, 6.735, 16.219], [4.265, 1.648, 14.111], [5.834, 7.716, 15.474], [1.018, 5.619, 20.005], [7.476, 9.283, 17.18], [3.256, 9.731, 17.561], [5.504, 3.886, 19.52]]}, "structure_after_r2SCAN": {"cell_angstrom": [10.5, 10.5, 31.0], "elements": "O Si O O O O O O O O O O O Si Si Si O O Si Si O O O O Si Si O Si Si O Si O Si O O O O Si O Si Si O O O Si O O O O O Si O O O O O O O Si O Si O Si O O Si Si Si Si O O O Hf O O Hf Hf O O O O O O O O O O O O Hf O O O Hf O Hf O O O O O O Hf O Hf O O Hf Hf Hf O O Hf O O O Hf Hf O O O O Hf O Hf Hf O Hf O Hf O Hf O O Hf Hf O O O Hf O O O Hf O O Tc O Tc O O O Tc Ga O Ga O O O Tc O O O Ga O O O O O O Ga O", "tags": "0110011100010000110011011111000110010011100000101001011000011110001100111112112222211121222111121121222111221121222211221121212211222112221112121111111111111111111111111111", "positions_angstrom": [[9.02, 7.674, 6.318], [8.314, 7.649, 12.317], [3.472, 8.366, 10.764], [6.569, 7.898, 8.927], [5.704, 0.952, 7.969], [4.884, 9.54, 12.452], [7.23, 6.414, 12.635], [2.713, 1.676, 9.962], [7.184, 9.766, 6.38], [5.627, 4.313, 5.751], [6.888, 3.154, 7.636], [10.076, 3.898, 13.005], [9.786, 10.264, 6.277], [10.114, 6.482, 6.656], [3.222, 9.884, 6.598], [6.782, 3.162, 6.008], [9.901, 7.422, 12.867], [6.979, 7.393, 18.198], [4.653, 4.762, 7.017], [9.652, 3.538, 6.292], [5.643, 5.978, 10.611], [1.82, 5.9, 12.837], [3.261, 10.345, 8.15], [5.985, 2.561, 10.026], [5.974, 5.435, 12.106], [2.104, 8.002, 9.914], [1.568, 9.552, 9.927], [1.03, 7.284, 12.416], [9.175, 4.836, 8.914], [6.327, 1.685, 5.517], [5.993, 0.391, 6.445], [6.897, 9.906, 10.45], [3.269, 9.392, 12.075], [0.166, 2.249, 6.15], [3.303, 5.57, 6.593], [8.474, 2.432, 11.301], [5.41, 5.811, 7.983], [2.508, 6.942, 7.01], [2.72, 0.486, 12.129], [6.854, 2.491, 11.416], [7.733, 8.785, 9.617], [2.224, 7.022, 8.602], [3.272, 8.268, 6.517], [9.987, 6.098, 8.248], [8.67, 9.215, 6.808], [1.891, 0.118, 5.976], [8.501, 7.85, 10.709], [4.352, 3.371, 7.854], [6.447, 1.129, 12.248], [10.084, 5.055, 5.845], [0.534, 0.724, 6.68], [9.855, 4.369, 10.332], [1.067, 7.062, 6.298], [0.62, 2.162, 11.41], [6.51, 3.897, 12.169], [8.748, 9.251, 8.43], [8.274, 3.358, 5.436], [9.363, 3.619, 7.875], [5.638, 2.512, 8.442], [2.874, 3.373, 12.024], [6.413, 10.003, 12.014], [4.495, 5.37, 12.879], [9.879, 3.24, 11.52], [4.597, 10.316, 5.877], [0.81, 0.624, 8.309], [6.348, 6.304, 9.183], [2.236, 1.957, 11.504], [2.981, 4.708, 13.03], [2.168, 0.381, 9.199], [7.698, 5.417, 9.178], [7.523, 9.039, 12.802], [1.014, 7.224, 10.808], [2.183, 2.09, 18.543], [8.585, 1.107, 20.879], [7.06, 7.116, 20.787], [2.946, 1.352, 25.159], [5.954, 2.773, 18.697], [7.87, 2.072, 18.258], [4.695, 7.751, 25.59], [4.695, 10.558, 25.531], [8.194, 10.56, 25.539], [8.197, 2.502, 25.589], [4.696, 5.309, 25.536], [2.176, 1.343, 20.421], [10.028, 6.739, 20.894], [4.392, 1.249, 21.743], [9.936, 5.356, 23.583], [5.305, 11.005, 16.002], [9.944, 8.077, 23.775], [9.945, 1.355, 25.161], [6.444, 10.604, 23.577], [6.369, 2.105, 20.526], [1.319, 2.45, 16.588], [5.531, 8.235, 19.689], [4.696, 4.143, 21.933], [2.946, 6.603, 25.163], [10.85, 9.946, 15.773], [1.35, 9.109, 21.856], [9.934, 10.604, 23.577], [7.434, 1.927, 14.795], [8.193, 5.311, 25.544], [6.444, 5.355, 23.582], [6.447, 1.354, 25.162], [0.657, 1.737, 14.364], [6.522, 10.788, 21.494], [3.51, 3.607, 19.549], [4.695, 2.499, 25.589], [1.196, 3.94, 24.063], [0.498, 3.768, 14.755], [3.03, 10.201, 21.358], [2.943, 5.351, 23.58], [9.198, 3.962, 19.652], [4.697, 9.189, 24.06], [2.946, 2.825, 23.771], [6.446, 8.076, 23.777], [2.943, 10.6, 23.576], [6.284, 5.329, 21.334], [10.782, 4.862, 20.587], [1.193, 10.559, 25.528], [1.196, 7.751, 25.589], [6.852, 9.879, 19.685], [1.355, 3.772, 21.822], [1.196, 9.188, 24.059], [2.807, 9.023, 19.767], [8.196, 3.945, 24.066], [3.244, 2.86, 21.508], [8.197, 7.753, 25.591], [4.696, 3.94, 24.063], [2.746, 7.864, 15.705], [8.785, 10.701, 19.079], [1.197, 2.5, 25.588], [9.944, 6.605, 25.166], [6.448, 2.827, 23.777], [7.993, 9.326, 22.0], [1.062, 8.104, 20.142], [6.446, 6.604, 25.167], [9.946, 2.828, 23.775], [1.194, 5.309, 25.534], [4.303, 1.522, 18.429], [9.763, 3.044, 17.89], [4.943, 9.273, 21.502], [2.945, 8.074, 23.773], [1.068, 7.671, 17.906], [8.195, 9.194, 24.063], [0.99, 3.795, 18.837], [2.386, 10.865, 17.294], [1.988, 6.795, 16.734], [0.938, 5.784, 15.838], [1.442, 0.695, 15.585], [4.68, 6.451, 20.219], [5.74, 3.238, 16.615], [9.573, 3.839, 16.134], [7.632, 8.166, 16.774], [3.395, 5.451, 19.46], [4.806, 8.869, 17.977], [8.114, 2.863, 20.699], [9.738, 9.017, 19.715], [2.796, 10.654, 14.761], [7.924, 4.191, 21.906], [5.85, 2.042, 15.323], [2.044, 8.548, 12.867], [10.446, 1.236, 18.499], [2.495, 4.123, 14.46], [8.664, 7.988, 20.988], [3.202, 5.847, 17.593], [8.935, 7.26, 16.224], [4.846, 2.515, 14.08], [6.497, 8.244, 15.547], [1.812, 6.142, 20.082], [8.192, 9.781, 17.237], [4.197, 10.43, 17.458], [6.356, 4.472, 19.51]]}, "run_times": ["melt and quench of 2 cells with the learned potential PET-MAD, 64 runs (172 atoms): 3,094 to 6,171 s each on 4 vCPUs (AMD EPYC, Intel Xeon).", "r²SCAN relaxation, 128 runs (172 atoms): 133 to 1,219 s each on 16 vCPUs (AMD EPYC, Intel Xeon).", "HSE06 single point, 4 runs (172 atoms): 680 to 1,584 s each on 16 vCPUs (AMD EPYC, Intel Xeon)."]}